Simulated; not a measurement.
{"series": "Interstitial C at the Lomer edge dislocation in diamond-cubic elements", "what_changes": "the host", "about": "These values are gathered from the members' own records, and the series may have further members that aren't given here. A pair of members is compared in the methods that have both. The methods disagree on it if two put it in opposite orders, each by more than any stated margin, and it's otherwise too close to tell if one is within that margin. Signs are counted likewise. A percentage is null where the mean size is within the margin. Agreement between methods doesn't show that they're right.", "quantities": [{"quantity": "the binding energy at the best place found, with the Fermi level at mid-gap unless a note says otherwise, in eV (positive for attraction)", "methods_and_checks": ["Plane-wave PAW DFT, on periodic arrays of dislocations 1 to 4 nm apart. r²SCAN relaxed the structures, and the other methods are single points. This kind of calculation missed its small check against measurements. In Si, r²SCAN binds neutral O 44% and neutral B 90% more strongly than measured, and neutral Au 53% more weakly, though measurements average over sites. A weaker check of sites, mostly against images of nitride alloys, passed with 9 of 10: in eight cases in GaN, AlN and diamond (four from one experiment) r²SCAN puts the solute on the observed side of the core, as its size alone would, and in GaN it picks the dislocation that gathers more Al, but not the one that gathers more Mg. Binding energies in other hosts, and the charge levels, are unchecked."], "members": [{"member": "diamond", "note": "Its record lists doubts.", "r²SCAN": 6.19, "HSE06": 6.23, "dielectric-dependent r²SCAN hybrid": 6.31}, {"member": "Si", "note": "Its record lists other doubts."}, {"member": "Ge", "note": "Its charge is 0 at the core and +1 in the perfect crystal. Its Fermi level is 12% of the way up the gap. In r²SCAN the clean cell would itself take up charge at that Fermi level, so the neutral line isn't the true reference there. Its record lists other doubts."}]}]}